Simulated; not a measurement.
{"formula": "La2Ni3RhSb4", "space_group": "P-4m2", "property": "Bader charges", "method": {"name": "r²SCAN, with Bader's analysis of the density", "program": "our DFT code", "known_error": "In our tests on over 100 crystals, our DFT code's and VASP's mean charges of an element differed by 0.01 e in the median, and by about 0.3 e at most, in perchlorates, where our DFT code's match a calculation with all the electrons."}, "notes": ["Sites are numbered by element in the order of the structure's list, and are given only where an element's atoms differ by 0.05 e or more.", "A Bader charge is not an oxidation state: in a salt it's usually smaller, and in an alloy it also counts how the atoms share the space.", "Our own script averages the atoms' charges, and gives any maximum of the density on a bond between two like atoms of a non-metal or metalloid to those atoms.", "Electrons between the atoms, as in an electride, count as an atom's unless the density has a maximum there.", "The values leave out spin–orbit coupling."], "structure": {"cell": {"a": 4.537, "c": 10.034}, "sites": [["La", "2g", 0, 0.5, 0.2426], ["Ni", "1a", 0, 0, 0], ["Ni", "2g", 0, 0.5, 0.6175], ["Rh", "1b", 0.5, 0.5, 0], ["Sb", "1c", 0.5, 0.5, 0.5], ["Sb", "1d", 0, 0, 0.5], ["Sb", "2g", 0, 0.5, 0.869]], "relaxed_in": "r²SCAN", "starting_structure": "a calculated one from the Alexandria database"}, "values": {"mean_charges_e": {"La": 1.55, "Ni": -0.39, "Rh": -0.82, "Sb": -0.28}, "charges_of_unlike_sites_e": {"Ni1": -0.28, "Ni2": -0.45, "Sb1": -0.23, "Sb2": -0.24, "Sb3": -0.32}, "mean_basin_volumes_Å3": {"La": 22.1, "Ni": 15.4, "Rh": 20.4, "Sb": 23.9}}, "ground_state": {"method": "r²SCAN", "program": "our DFT code", "energy_above_hull_meV_per_atom": 14, "magnetic_order": "none"}, "run_times": {"this_property": ["Our DFT code, r²SCAN single point with Bader charges (10 atoms, 432 k-points): 65 s on 4 vCPUs (AMD EPYC)."]}}